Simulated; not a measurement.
{"formula": "Al2O3", "space_group": "R-3c", "property": "relaxed structure and ground state", "method": {"name": "BLYP", "program": "dft", "in_general": "The crystal is relaxed with density functional theory in a plane-wave PAW code, using BLYP, a GGA functional, with spin. DFT starts from a learned potential's guess (PET-MAD or PET-OMat) where that lies near the starting structure, and from the starting structure too where the guess goes far. A few collinear magnetic orders are tried wherever a moment survives, and the relaxation keeps the starting symmetry unless such an order lowers it. All this is at 0 K, for perfectly ordered crystals, without zero-point energy, spin–orbit coupling, a Hubbard U or long-range dispersion forces."}, "structure": {"cell": {"a": 4.833, "c": 13.203}, "sites": [["Al", "12c", 0, 0, 0.1475], ["O", "18e", 0.3064, 0, 0.25]], "relaxed_in": "BLYP", "starting_structure": "a measured one from the Crystallography Open Database", "before_relaxation": {"space_group": "R-3c", "cell": {"a": 4.758, "c": 12.99}, "sites": [["Al", "12c", 0, 0, 0.1477], ["O", "18e", 0.3062, 0, 0.25]]}}, "values": {"volume_Å3_per_atom": 8.9, "density_g_per_cm3": 3.8, "formation_energy_eV_per_atom": -3.172, "band_gap_eV": 5.89, "least_direct_gap_eV": 5.89, "magnetic_order": "none"}, "measured": ["Measured at 298 K: a = 4.758 Å and c = 12.990 Å (Schreyer et al., Journal of Applied Crystallography, 2014; COD 2300448). The relaxed volume is 4.9% larger. In the measured cell, the relaxed fractional coordinates put every atom within 0.01 Å of its measured place."], "notes_on_the_results": {"notes": ["Relaxed Al₂O₃: space group R-3c, 10 atoms in the primitive cell, 8.90 Å³ per atom, 3.80 g/cm³", "Neighbours: Al has 6 O (3 at 1.88 and 3 at 2.01 Å) [AlO₆ octahedron, angles 79 to 101°]. O has 4 Al (2 at 1.88 and 2 at 2.01 Å). The shortest Al–Al distance is 2.71 Å.", "Formation energy: −3.172 eV per atom, from fcc Al (space group Fm-3m) and O₂ molecules.", "Magnetism: no moments survive from a start with parallel spins.", "Band gap (BLYP): 5.89 eV, direct, at Γ."]}, "run_times": {"this_calculation": ["BLYP single point, 2 runs (10 atoms): 3 s (100 k-points, spin-polarised) and 6 s (448 k-points) on 4 vCPUs (Intel Xeon).", "BLYP relaxation (10 atoms, 100 k-points, 7 steps): 6 s on 4 vCPUs (Intel Xeon).", "BLYP single point with band energies, 2 runs (10 atoms, 100 k-points): 1 s (bands at 11 k-points) and 3 s (bands at 101 k-points) on 4 vCPUs (Intel Xeon).", "Together these used 76 vCPU-seconds."]}}